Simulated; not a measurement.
{"formula": "CaCeCuS4", "space_group": "P2_1/m", "property": "band gap", "method": {"name": "HSE06, without phonons or spin–orbit coupling", "program": "dft", "known_error": "In our tests HSE06 left no gap in two magnets that are measured to have one of about 1 eV or more."}, "notes": ["The calculation keeps the crystal's symmetry, so it could miss a gap that needs orbitals or charges to order, or atoms to pair.", "The remaining notes are on the crystal's structure and ground state.", "r²SCAN leaves the 4f electron of trivalent Ce at the Fermi level, which can make an insulator a metal. A partly filled 4f shell has several states in r²SCAN, and a calculation can end in one that is up to 0.1 eV per atom above the lowest."], "caution": "Some of these results are doubtful; see the notes after them.", "values": {"band_gap_eV": 0.0, "sizes_of_the_largest_moments_within_atomic_spheres_μB": {"Ce": 0.76}}, "structure": {"cell": {"a": 6.766, "b": 5.52, "c": 8.055, "beta": 107.27}, "sites": [["Ca", "2e", 0.2206, 0.25, 0.4347], ["Ce", "2e", 0.2355, 0.25, 0.9334], ["Cu", "2e", 0.7453, 0.25, 0.8104], ["S", "2e", 0.9231, 0.25, 0.0949], ["S", "2e", 0.9354, 0.25, 0.6238], ["S", "4f", 0.4837, 0.5158, 0.7532]], "relaxed_in": "r²SCAN", "starting_structure": "a calculated one from the Alexandria database"}, "ground_state": {"method": "r²SCAN", "program": "dft", "energy_above_hull_meV_per_atom": 67, "band_gap_eV": 0.0, "magnetic_order": "antiferromagnetic"}, "notes_on_the_results": {"notes": ["The moments change markedly in HSE06: one on Ce is 0.76 μB, against 0.27 μB in r²SCAN.", "HSE06's run for the gap ends with other moments than the ground state's: the net moment per formula unit goes from 0.00 to 0.54 μB.", "The remaining notes are on the crystal's structure and ground state.", "Only some starts reach its moments, and DFT often gives such a metal moments that the real one lacks, so this one's may not be real."]}, "run_times": {"this_property": ["HSE06 single point with band energies, 2 runs (28 atoms, 24 k-points, bands at 6 k-points, spin-polarised): 62 min to 3.9 h each on 32 vCPUs (Intel Xeon).", "PBEsol+U single point, with its SCF unconverged (28 atoms, 6 k-points, spin-polarised): 22 min on 4 vCPUs (Intel Xeon).", "PBEsol+U single point, 2 runs (28 atoms, 6 k-points, spin-polarised): 83 s to 17 min each on 4 vCPUs (Intel Xeon).", "PBEsol+U search for the lowest filling of the orbitals (28 atoms, 6 k-points, spin-polarised, light settings): 4.5 min on 4 vCPUs (Intel Xeon).", "Together these used 160 vCPU-hours."]}}